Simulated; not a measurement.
{"formula": "ZnInGaSe3S", "space_group": "P1", "property": "refractive index and optical absorption", "method": {"name": "r²SCAN+rVV10 by independent particles, moved to HSE06's gap, without excitons, local fields, phonons or spin–orbit coupling", "program": "dft", "known_error": "In our tests on 54 crystals with direct gaps over 1.2 eV, it missed the refractive index measured below the gap by 3% on average, while Abbe numbers were about a quarter too high, and absorption near the edge was often only half the measured."}, "notes": ["The onsets share the error of HSE06's gap. In our tests on 150 semiconductors to which it gave 1 to 4 eV, HSE06 missed the measured gap by 0.3 eV on average, and was up to about 1 eV too narrow in ionic ones.", "The remaining notes are on the crystal's structure and ground state.", "The gap in r²SCAN+rVV10 is typically 20 to 30% too narrow, by our tests."], "caution": "Some of these results are doubtful; see the notes after them.", "structure": {"cell": {"a": 5.647, "b": 5.648, "c": 6.715, "alpha": 65.14, "beta": 65.15, "gamma": 89.31}, "sites": [["Zn", "1a", 0, 0, 0], ["In", "1a", 0.5076, 0.4884, 0.004], ["Ga", "1a", 0.7571, 0.2443, 0.5103], ["Se", "1a", 0.1151, 0.0817, 0.2824], ["Se", "1a", 0.3762, 0.8862, 0.725], ["Se", "1a", 0.6166, 0.6255, 0.2828], ["S", "1a", 0.8935, 0.3619, 0.739]], "relaxed_in": "r²SCAN+rVV10", "starting_structure": "a calculated one from the Open Quantum Materials Database"}, "values": {"refractive_index_at_long_wavelengths": 2.52, "electronic_permittivity": 6.36, "refractive_index_at_589_nm": 2.72, "refractive_index_at_589_nm_by_polarisation": {"at 58° from a": 2.7, "at 47° from a": 2.72, "at 23° from c": 2.74}, "birefringence_at_long_wavelengths": 0.023, "birefringence_at_589_nm": 0.04, "abbe_number": null, "onset_of_direct_absorption_at_1_per_μm_eV": 2.46, "onset_above_band_gap_eV": 0.05, "onset_of_direct_absorption_at_10_per_μm_eV": 3.39, "direct_absorption_at_589_nm_per_μm": 0, "efficiency_of_an_ideal_solar_cell_0.5_μm_thick_by_direct_absorption_percent": 12.8}, "ground_state": {"method": "r²SCAN+rVV10", "program": "dft", "energy_above_hull_meV_per_atom": 12, "magnetic_order": "none"}, "notes_on_the_results": {"notes": ["Every transition is moved up by 0.52 eV, which makes the least direct gap 2.41 eV, as in HSE06. That is also its band gap.", "The transition across r²SCAN+rVV10's least direct gap, at Γ, is allowed: its Kane energy 2|p|²/m is 6.71 eV, as a mean over polarisations. That is summed over the 2 transitions within about 0.03 eV of the lowest.", "Some polarisation reaches 1 per μm at 2.44 eV, and at 2.60 eV all of them do, a spread of 0.17 eV. The first polarisation lies at 37° from a and the last at 62° from c, 89° apart.", "Up to 9 eV, the mean ε₂, smoothed, has a peak of 11 at 6.0 eV.", "The mean index rises by 0.2298 from 656 to 486 nm, for an Abbe number of 7.5, which doesn't count, since the crystal absorbs at or near those wavelengths.", "Sunlight (AM1.5G) offers 7.3 mA/cm² above the band gap of 2.41 eV, of which a film 500 nm thick on a mirror, with no reflection at its front, absorbs 6.6. With only the radiative loss of a perfect absorber with that gap, a film's efficiency would be 12.8%.", "Spin–orbit coupling, which is left out, narrows the band gap by 0.10 eV, and may move the onsets by as much."]}, "run_times": {"this_property": ["HSE06 single point (7 atoms, 4×4×4 k-mesh): 17 s on 16 vCPUs (AMD EPYC).", "r²SCAN+rVV10 single point with independent-particle optics, 2 runs (7 atoms, 100 k-points): 48 s (1 k-point for the optics, 13 empty bands) and 11 min (33 empty bands) on 4 vCPUs (AMD EPYC).", "Together these used 51 vCPU-minutes."]}}